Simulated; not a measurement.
{"formula": "K4Ru2OF10", "space_group": "I4/mmm", "property": "Mössbauer parameters", "of": {"nucleus": "99Ru"}, "method": {"name": "r²SCAN", "program": "dft", "known_error": "In our tests its isomer shifts missed 11 measured ones by 0.06 mm/s on average, of a range of 1.9."}, "notes": ["The parameters are for atoms at rest. Velocities are for the γ ray of 89.4 keV. The coupling is eQVzz, for the excited level's tabulated quadrupole moment Q of +231 mb (Stone, IAEA, INDC(NDS)-0833, 2021).", "The isomer shift is against Ru metal, from the density at the nucleus by a straight line that is fitted to the measured shifts of 11 sites. Four of those are complex ions, which we calculated in salts of our own choice. We haven't compared this nucleus's calculated couplings with measured ones."], "values": {"sites": {"Ru": {"isomer_shift_mm_per_s": -0.29, "quadrupole_coupling_mm_per_s": 0.73, "Vzz_1e21_V_per_m2": 9.4, "asymmetry": 0, "Vzz_axis": "along c (along its bonds to F and O)"}}}, "structure": {"cell": {"a": 6.034, "c": 15.235}, "sites": [["K", "4c", 0, 0.5, 0], ["K", "4d", 0, 0.5, 0.25], ["Ru", "4e", 0, 0, 0.1156], ["O", "2a", 0, 0, 0], ["F", "4e", 0, 0, 0.24], ["F", "16m", 0.2309, 0.2309, 0.1205]], "relaxed_in": "r²SCAN", "starting_structure": "a guess, made by putting other elements into another crystal's structure, and relaxing or resizing it with learned potentials"}, "ground_state": {"method": "r²SCAN", "program": "dft", "energy_above_hull_meV_per_atom": 21, "magnetic_order": "none"}, "notes_on_the_results": {"notes": ["By Löwdin's projections, Ru's d orbitals hold 6.11 electrons, and dxy + dx²−y² − (dxz + dyz)/2 − dz² is +0.57, with z along the axis of Vzz. These counts move charge from anions to cations, so they compare only between sites with like neighbours, and to about 0.03 electron. A positive imbalance makes Vzz more positive, but uneven p orbitals, which aren't counted, often outweigh it.", "The remaining notes are on the crystal's structure and ground state.", "At its size, the gap in r²SCAN is typically 20 to 40% too narrow, by our tests, and can be under half the real one."]}, "run_times": {"this_property": ["r²SCAN single point with electric field gradients (17 atoms, 147 k-points): 19 s on 4 vCPUs (Intel Xeon).", "r²SCAN single point (17 atoms, 147 k-points): 23 s on 4 vCPUs (Intel Xeon).", "Together these used 2.8 vCPU-minutes."]}}